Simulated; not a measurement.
{"formula": "Ti2AuZn", "space_group": "Pmmm", "property": "plasma frequency and Fermi velocity", "method": {"name": "r²SCAN", "program": "The DFT code and BoltzTraP2 26.3.1", "known_error": "In our tests on 28 metals, its plasma frequencies missed the measured ones by 13% in the median and were mostly too high, most of all in the magnets Fe and FeSn, at 1.7 and 2.6 times the measured."}, "notes": ["BoltzTraP2 interpolated the bands from 689 irreducible k-points. The sums over the Fermi surface are at 300 K, without spin–orbit coupling. The plasma frequency is Drude's, unscreened. All electrons are taken to have one mean free path λ, which isn't calculated. Correlations that make electrons heavier are left out.", "These are the figures of the magnetic order that is given, and can change much with that order.", "The remaining notes are on the crystal's structure and ground state.", "r²SCAN can give a metal moments that are too large, or that the real one lacks, and can choose the wrong order."], "caution": "The crystal's structure or ground state is in some doubt; see the notes after the results.", "values": {"plasma_frequency_eV": 4.21, "rms_fermi_velocity_1e5_m_per_s": 4.14, "resistivity_times_mean_free_path_1e-16_ohm_m2": 12.4, "lowest_plasma_frequency_eV": 3.43, "highest_plasma_frequency_eV": 4.62, "resistivity_times_mean_free_path_along_best_axis_1e-16_ohm_m2": 10.6, "resistivity_times_mean_free_path_along_worst_axis_1e-16_ohm_m2": 18.4}, "structure": {"cell": {"a": 2.887, "b": 3.923, "c": 5.702}, "sites": [["Ti", "2q", 0, 0, 0.2577], ["Au", "1f", 0.5, 0.5, 0], ["Zn", "1h", 0.5, 0.5, 0.5]], "relaxed_in": "r²SCAN", "starting_structure": "a calculated one from the Alexandria database"}, "ground_state": {"method": "r²SCAN", "program": "dft", "energy_above_hull_meV_per_atom": 27, "magnetic_order": "antiferromagnetic"}, "notes_on_the_results": {"notes": ["The plasma frequency is 4.62 eV along a, 4.48 along c and 3.43 along b, with a root mean square of 4.21. On their own k-mesh, these sums have 0.64 states per eV and atom at the Fermi level.", "The resistivity times λ is 10.6 × 10⁻¹⁶ Ω m² along c, 10.8 along a and 18.4 along b, with a harmonic mean of 12.4.", "The remaining notes are on the crystal's structure and ground state.", "The crystal's relaxation began in space group P4/mmm with 4 atoms in the primitive cell, and didn't keep that symmetry.", "The pattern of the opposed spins is in doubt, since the order that was lowest in rougher runs seems to lack a change of structure by which the ground state gained.", "Against the structure on which the magnetic orders were first compared, the lowest one's relaxation strains the crystal by up to 17.6%."]}, "run_times": {"this_property": ["r²SCAN single point with band energies, 5 runs (8 atoms, 1,728 k-points, spin-polarised): from 18 s (bands at 108 k-points) to 61 s (bands at 689 k-points) on 16 vCPUs, summing to 3.1 min.", "BoltzTraP2, band interpolation and Boltzmann transport, 3 runs (8 atoms, 14 bands): from 11 s (276 irreducible k-points) to 12 s (689 irreducible k-points) on 4 vCPUs (AMD EPYC), summing to 35 s.", "Together these used 52 vCPU-minutes."]}}